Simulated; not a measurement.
{"formula": "Rh7Pt5", "space_group": "C2/m", "property": "optical response and colour of a metal", "method": {"name": "r²SCAN", "program": "dft", "known_error": "In our tests on 21 metals, its reflectance near 633 nm missed the measured one by 4 percentage points in the median, but by 19 to 28 in copper, TiN and AuAl₂, and in an earlier test by 38 in VN."}, "notes": ["The spectrum is that of independent particles, without local fields or spin–orbit coupling. The free electrons' damping isn't calculated, but taken as 0.1 eV. The transitions between bands are smeared by 0.1 eV, and their lifetimes, which would smooth peaks and dips, are left out.", "A reflectance is a flat surface's at normal incidence, and the colour is that of its mirror reflection in daylight. They and ε are means over polarisations. The film is free-standing and has that mean ε, and the sunlight is AM1.5G. The sphere is far smaller than the wavelength, and a value for a range is a mean over photon energy.", "The lowest plasmon is taken as the first energy at which ε₁ rises through zero with an ε₂ under 2, or under 5 if that zero is sharp."], "caution": "The crystal's structure or ground state is in some doubt; see the notes after the results.", "values": {"unscreened_plasma_energy_of_free_electrons_eV": 7.59, "least_unscreened_plasma_energy_over_polarisations_eV": 7.32, "polarisation_of_plasmon_and_onset": "none, as they are those of the mean ε", "lowest_plasmon_eV": null, "interband_onset_eV": null, "reflectance_percent": {"450 nm": 77, "550 nm": 80, "633 nm": 81, "650 nm": 82}, "permittivity_at_633_nm": {"ε1": -33, "ε2": 28}, "interband_ε2": {"0.5 eV": 125, "0.75 eV": 75, "1 eV": 57, "1.25 eV": 46, "1.5 eV": 39, "2 eV": 26, "3 eV": 13, "5 eV": 4.0}, "plasmonic_quality_−ε1/ε2_at_633_nm": 1.2, "colour_CIELAB": {"L*": 92, "a*": 0, "b*": 3, "C*": 3}, "sunlight_absorbed_by_an_opaque_piece_percent": 17, "daylight_through_a_10_nm_film_percent": 12, "width_of_hyperbolic_range_eV": 0.0, "absorption_of_a_small_sphere_in_water_um2_per_um3": {"400 to 700 nm": 7.4, "700 to 1350 nm": 1.5}, "mean_interband_ε2_from_800_to_2500_nm": 62}, "structure": {"cell": {"a": 11.591, "b": 3.853, "c": 8.632, "beta": 116.58}, "sites": [["Rh", "2a", 0, 0, 0], ["Rh", "4i", 0.0832, 0, 0.7465], ["Rh", "4i", 0.1683, 0, 0.5005], ["Rh", "4i", 0.2516, 0, 0.2532], ["Pt", "2d", 0, 0.5, 0.5], ["Pt", "4i", 0.3336, 0, 1.0001], ["Pt", "4i", 0.415, 0, 0.7478]], "relaxed_in": "r²SCAN", "starting_structure": "a guess, made by putting other elements into another crystal's structure, and relaxing or resizing it with learned potentials"}, "ground_state": {"method": "r²SCAN", "program": "dft", "energy_above_hull_meV_per_atom": 3, "magnetic_order": "none"}, "notes_on_the_results": {"notes": ["The free electrons' plasma energy is 7.59 eV (7.8 along b, 7.6 at 24° from a and 7.3 at 51° from c). The mean ε₁ first rises through zero at 8.21 eV, but with an ε₂ of 2.4 that is too damped to count as a plasmon. With such a loss a zero counts only if its width is under a fifth of its energy, and this one's width is 4.27 eV. The mean ε has no plasmon up to 24 eV.", "The mean ε₂ of the transitions between bands is already over 1 at 0.3 eV, the lowest energy that is looked at, so no onset is given.", "The absorption of a small sphere of it in water has no strong, clear peak between 0.5 and 5 eV, but rises to 117 μm² per μm³ by 5 eV. The sphere's plasmon needs ε₁ near −3.5 and a small ε₂.", "The remaining notes are on the crystal's structure and ground state.", "Learned potentials relaxed some other structures of this formula and put them higher, and DFT didn't calculate them, so one may still be lower."]}, "run_times": {"this_property": ["r²SCAN single point with independent-particle optics (12 atoms, 400 k-points, 222 bands, k·p interpolation between the k-points): 2.1 min on 16 vCPUs (AMD EPYC)."]}}